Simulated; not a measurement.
{"reaction": "[Pd(C₂HO₄)(H₂O)₃]⁺ ⇌ [Pd(C₂O₄)(H₂O)₂] + H₂O + H⁺", "what": "Loss of a proton from Pd(II) with 1 × oxalate, at a net charge of +1", "ligand": {"name": "oxalate", "as_a_neutral_molecule": "C₂H₂O₄", "SMILES_without_its_movable_protons,_and_with_its_donors_numbered": "[O-:1]C(=[O:2])C([O-:3])=[O:4]"}, "about": "An equilibrium in water at 25 °C and infinite dilution, of the sort that decides what wet etches, cleans and polishes dissolve and keep in solution. A complex here has one central atom, and is given in its lowest form found, with whatever number of bound waters that has. Ions and ligands are crossed to fill series, so many of these species would really precipitate, polymerise or react further, or form too slowly to be seen, and none of that is considered.", "series": ["Loss of a proton from M(II) with 1 × oxalate, at a net charge of +1", "Loss of a proton from Pd(II) with 1 × L, at a net charge of +1", "Loss of a proton from Pd(II) with n × oxalate, at a net charge of +3 − 2n", "Loss of a proton from Pd(II) with 1 × oxalate, at a net charge of q"], "method": {"solvent": "There are two models of the water, both inside a continuum. The fuller one gives each solute 12 explicit outer waters, beyond any that are bound to its centre. The other has no outer waters. The continuum has no hydrogen bonds, and hydrates small or highly charged ions too weakly, so without outer waters a reaction that neutralises charge is often too favourable by many powers of ten.", "structures": "The learned potential OrbMol-v2, with a cheap continuum and corrections from DFT, searched the number of bound waters, the donors, the protons' places, the shape and the conformation. The lowest forms were then relaxed in B3LYP-D4 by PySCF, in C-PCM water with SMD's radii, with def2-SVP on H to F, def2-TZVP on heavier atoms (less the main groups' f functions), and diffuse functions on N, chalcogens and halogens. They were ranked by their free energy in ωB97M-V, the main method, less 8 kJ/mol for each bound water, which is our estimate of its gain from outer waters. The lowest was given outer waters, as were any close second and any likely form with one or two more bound waters, which may last only among outer ones. The lowest of those was then taken, by that method and the potential's vibrations, or by DFT's own where those were in doubt. It's used in every method. The model with no outer waters uses the form from which that cluster was begun, which needn't be its own lowest. Except under its clusters, a species is described below as it is with no outer waters.", "outer_waters": "The learned potential searched about 250 arrangements of the outer waters on that form, and B3LYP-D4 relaxed the whole of the likeliest cluster in which the solute keeps its protons and ligands. Its vibrations are from one-sided differences of DFT's forces, less the potential's estimate of their anharmonic error. A solute X has the chemical potential of X(H₂O)₁₂, less that of (H₂O)₁₂ at a twelfth of the liquid's concentration. One minimum so stands for the liquid's many arrangements. Bound waters may come off as it relaxes, which leaves more than 12 outer ones, and those further ones are subtracted at water's own chemical potential. The solute's conformation isn't searched again among the waters, so it may keep an inner hydrogen bond that they would really open. A free ligand, or an ion with only water's ligands, usually has the mean of two or three independent searches. Any CCSD(T) value with outer waters is ωB97M-V's, plus what CCSD(T) changes in the reaction without them, in which each proton is for this counted as H₃O⁺ less H₂O. There is none if a species has another form among the waters.", "free_energies": "All methods share the terms for nuclear motion: a rigid rotor with B3LYP-D4's unscaled harmonic vibrations, from differences of its forces, with Grimme's free-rotor entropy for modes under about 100 cm⁻¹. Small imaginary wavenumbers, which waters' nearly free turns often give, count as real. The terms include the spin's multiplicity and the symmetry number, which for a complex and its clusters is that of its donors on the nearest ideal polyhedron, halved if it's chiral and its ligand isn't. A linear complex has the whole molecule's, if that is larger. Other forms, conformers and orbital degeneracy aren't counted. Solutes are at 1 mol/L, and water is the pure liquid.", "energies": "Final energies are single points by PySCF, in the def2-TZVPD basis with density fitting, in SMD's continuum of water at 25 °C, with SMD18's radii for Br and I and at least 2 Å for each metal. Elements past Kr have def2's scalar-relativistic core potentials, and there is no other relativity, no spin–orbit coupling and no counterpoise correction. The second continuum is C-PCM, with 1.2 times the van der Waals radii (1.32 Å for H, and at least 2.4 Å for metals) and no surface tensions. The values in a vacuum are on the same structures. There most ions with two or more negative charges don't bind their last electrons, which only the basis holds in. CCSD(T) is a composite estimate of its basis limit in a vacuum, with ωB97M-V's solvation energy added: Hartree–Fock in quadruple zeta, MP2's correlation extrapolated from triple and quadruple zeta (both by PySCF), and Psi4's DLPNO-CCSD(T) less its local MP2 in triple zeta, with its normal cut-offs, but for a tight one on pairs and looser ones on triples. The bases are jun-cc-pV(n+d)Z for H, B to F and Al to Cl, cc-pwCVnZ for the d block, and aug-cc-pwCVnZ less its highest diffuse shell for the heavier p block, with core potentials from Cu on. The d block's outer cores and the heavier p block's d shells are correlated, and other cores are frozen. On 14 small reactions of ours, the local approximation was 0.014 eV (0.6% of their mean size) from canonical CCSD(T) on average, and at most 0.04 eV (3%), and bound every complex a little too weakly.", "water": "With outer waters, a water molecule's chemical potential is the step from (H₂O)₁₂ to (H₂O)₁₃, by the means of about 16 searches of each. Without them, it's that of one molecule in the continuum, at 55.34 mol/L.", "protons": "With outer waters, the proton's chemical potential is calculated, as the step from (H₂O)₁₂ to H⁺(H₂O)₁₂. Without them it isn't calculated: its hydration free energy is −1112.5 kJ/mol, which Tissandier and colleagues derived from measurements (as given by Kelly, Cramer and Truhlar, J. Phys. Chem. B 111, 408).", "properties": "Charges, spins and Wiberg's bond orders are of ωB97M-V's orbitals in SMD, in intrinsic atomic orbitals that are built on the free atoms' Hartree–Fock orbitals. The frontier levels are that calculation's too, where the lowest empty one is often a diffuse state, and the dipole is about the centre of mass.", "tests": "Of 464 species that were searched again with twice the starts, 13 came out over 14 kJ/mol lower with outer waters, which is 2.5 powers of ten in a constant, and 13 as much higher. The largest fall was 25 kJ/mol. Of 925 searches of outer waters on ions that had several, 1 ended over 25 kJ/mol above their middle one, or the lower of two. Such a stray is left out, but wouldn't be noticed in a complex with a ligand, which nearly always has only one. In 189 reactions with no outer waters, ωB97M-V/def2-QZVPPD was 2.9 kJ/mol from the main method on average (4.2% of their free energies' mean size). In 189 reactions with no outer waters, ωB97M-V by Psi4 was 0.9 kJ/mol from the main method on average (1.3% of their free energies' mean size).", "runs": "The runs below include those on rival forms, whose warnings needn't apply to the forms that are used."}, "results": [{"model": "with 12 outer waters", "equation": "[Pd(C₂HO₄)(H₂O)₃]⁺ ⇌ [Pd(C₂O₄)(H₂O)₂] + H₂O + H⁺", "known_error": "Against 183 pKa values of complexes and oxoacids that were measured, or follow from measured constants, ωB97M-V's values with 12 outer waters were 1.6 powers of ten off on average (26% of their mean size), with a mean error of −0.3. The other methods' average misses were: PBE0-D3(BJ) 2.2, r²SCAN-D4 2.6, CCSD(T) 2.1 (on 81). Between like-charged cases that differ only in the ion or the ligand, the 1548 changes were off by 55% of their measured mean size, and 90% of the 1221 of a power of ten or more had the right sign. Within one oxidation state, the 563 changes were off by 80% of their measured mean size, and 85% of the 362 of a power of ten or more had the right sign. The check of ωB97M-V, whose marks were 2 powers of ten, 50% and 85%, was missed. For the 50 with this case's charges, the mean error was −0.1, with a standard deviation of 2.5. For the 4 with this ion, the mean error was +1.4. Too few have this ligand to give an error for those.", "scatter": "Independent searches of one solute's outer waters scatter by about 6 kJ/mol, which here is a standard deviation of about 1.4 in the value.", "pKa": {"ωB97M-V": -2.2, "PBE0-D3(BJ)": -4.4, "r²SCAN-D4": -4.7, "CCSD(T)": -3.4}, "agreement": "The 4 methods agree in sign, and span 2.5, or 114% of ωB97M-V's value. They share the structures and the model of the water, whose errors aren't in that spread."}, {"model": "with no outer waters", "equation": "[Pd(C₂HO₄)(H₂O)₃]⁺ ⇌ [Pd(C₂O₄)(H₂O)₂] + H₂O + H⁺", "known_error": "Against 184 pKa values of complexes and oxoacids that were measured, or follow from measured constants, ωB97M-V's values with no outer waters were 3.7 powers of ten off on average (61% of their mean size), with a mean error of −1.6. The other methods' average misses were: PBE0-D3(BJ) 3.7, r²SCAN-D4 3.6, LC-ωPBE-D3(BJ) 3.8, CCSD(T) 4.3 (on 98). Between like-charged cases that differ only in the ion or the ligand, the 1583 changes were off by 91% of their measured mean size, and 87% of the 1256 of a power of ten or more had the right sign. Within one oxidation state, the 564 changes were off by 118% of their measured mean size, and 85% of the 363 of a power of ten or more had the right sign. The check of ωB97M-V, whose marks were 2 powers of ten, 50% and 85%, was missed. For the 50 with this case's charges, the mean error was −2.6, with a standard deviation of 3.1. For the 4 with this ion, the mean error was −1.4. Too few have this ligand to give an error for those.", "pKa": {"ωB97M-V": -9.1, "PBE0-D3(BJ)": -6.8, "r²SCAN-D4": -8.4, "LC-ωPBE-D3(BJ)": -7.0, "CCSD(T)": -8.6}, "agreement": "The 5 methods agree in sign, and span 2.3, or 25% of ωB97M-V's value. They share the structures and the model of the water, whose errors aren't in that spread.", "in_another_continuum": {"ωB97M-V in C-PCM": -10.7}}], "free_energy's_parts_kJ_per_mol": {"ωB97M-V energy in a vacuum": 969.4, "ωB97M-V SMD solvation": 175.3, "the protons' cited hydration": -1112.5, "B3LYP-D4 nuclear motion, with spin and symmetry": -84.3, "total with no outer waters": -52.1, "ωB97M-V change to the model with outer waters": 39.5, "total with 12 outer waters": -12.6}, "species": [{"species": "[Pd(C₂HO₄)(H₂O)₃]⁺", "spin": "singlet", "spins_tried": ["singlet"], "coordination_number": 4, "shape": "square planar", "opposite_each_other": ["H₂O and H₂O", "H₂O and carboxyl O of C₂HO₄"], "bonds_to_the_centre": [{"donor": "carboxyl O of C₂HO₄", "B3LYP-D4_lengths_Å": [2.001], "ωB97M-V_bond_orders": [0.39]}, {"donor": "H₂O", "B3LYP-D4_lengths_Å": [2.035, 2.053, 2.06], "ωB97M-V_bond_orders": [0.35, 0.31, 0.3]}], "ωB97M-V_charges_e": {"Pd": 1.06, "C₂HO₄": -0.62, "H₂O, on average": 0.18}, "the_ligands'_movable_protons_are_on": {"carboxyl O": 1}, "most_positive_proton": {"on": "O", "ωB97M-V_charge_e": 0.453, "B3LYP-D4_bond_length_Å": 0.975}, "ωB97M-V_levels_eV": {"highest filled": -10.679, "lowest empty": -0.877}, "ωB97M-V_dipole_D": 19.69, "ωB97M-V_SMD_solvation_energy_kJ_per_mol": -398.2, "CCSD_T1_diagnostic": 0.0185, "B3LYP-D4_zero_point_energy_kJ_per_mol": 302.4, "symmetry_number": 2, "searched": {"relaxations by the learned potential": 220, "constitutions ranked by DFT": 18, "forms that DFT began to relax": 9}, "other_forms": [{"form": "[Pd(C₂HO₄)(H₂O)₂]⁺", "spin": "singlet", "shape": "square planar", "donors": {"carboxyl O of C₂HO₄": 2, "H₂O": 2}, "the_ligands'_movable_protons_are_on": {"carboxyl O": 1}, "free_energy_above_it_with_no_outer_waters_kJ_per_mol": {"ωB97M-V": 5.0, "PBE0-D3(BJ)": 7.5, "r²SCAN-D4": 7.2, "LC-ωPBE-D3(BJ)": 3.9}}], "B3LYP-D4_atoms_Å": "Pd 0.000 0.000 0.000; O 0.116 -1.872 0.697; C 0.542 -2.898 0.057; O 0.964 -2.956 -1.097; C 0.489 -4.198 0.910; O 0.022 -4.051 2.138; O 0.853 -5.262 0.470; O -0.106 1.960 -0.626; O -0.739 0.535 1.839; O 0.710 -0.472 -1.848; H 1.544 -0.005 -2.040; H -0.849 2.113 -1.240; H -0.692 -0.198 2.481; H -1.680 0.789 1.799; H -0.217 -3.114 2.292; H -0.235 2.590 0.106; H 0.927 -1.450 -1.798", "its_clusters_with_outer_waters": [{"hydrogen_bonds_given_to_the_outer_waters": 6, "hydrogen_bonds_taken_from_them": 3, "ωB97M-V_charge_on_them_e": 0.5, "B3LYP-D4_bonds_to_the_centre_Å": {"carboxyl O of C₂HO₄": [1.994], "H₂O": [2.041, 2.048, 2.052]}, "ωB97M-V_chemical_potential_less_that_with_no_outer_waters_kJ_per_mol": -35.2}], "the_first_cluster's_B3LYP-D4_atoms_Å": "Pd 0.000 0.000 0.000; O -1.001 -1.605 0.632; C -1.222 -2.697 0.015; O -0.867 -3.021 -1.121; C -2.050 -3.704 0.869; O -2.459 -3.293 2.047; O -2.290 -4.817 0.448; O 1.024 1.680 -0.568; O -0.214 0.725 1.907; O 0.116 -0.666 -1.926; H 1.050 -0.489 -2.290; H 0.331 2.340 -0.886; H -0.799 0.108 2.425; H -0.757 1.566 1.804; H -2.227 -2.342 2.294; H 1.474 2.078 0.234; H -0.083 -1.636 -1.896; O -1.734 2.762 1.288; H -2.263 3.472 1.730; H -1.553 3.034 0.359; O 4.421 -1.428 -1.592; H 4.229 -1.685 -0.676; H 5.293 -1.005 -1.547; O -3.644 0.758 1.460; H -3.752 0.313 0.582; H -2.956 1.451 1.313; O 2.448 0.171 -2.632; H 3.176 -0.373 -2.243; H 2.319 0.911 -2.010; O 2.148 2.450 1.708; H 1.524 1.936 2.252; H 2.015 3.373 1.979; O -3.448 4.506 2.487; H -3.261 4.706 3.416; H -4.222 3.888 2.504; O -0.839 5.390 -2.860; H -1.154 6.181 -2.393; H 0.072 5.606 -3.114; O -2.157 -0.830 3.034; H -2.810 -0.273 2.522; H -2.429 -0.782 3.963; O -5.467 2.639 2.290; H -4.907 1.877 2.000; H -5.876 2.353 3.121; O -2.090 0.916 -2.649; H -1.301 0.332 -2.616; H -2.341 0.969 -3.583; O -3.816 -0.479 -0.969; H -3.255 0.020 -1.609; H -4.704 -0.475 -1.356; O -1.027 3.113 -1.342; H -0.954 3.933 -1.887; H -1.480 2.433 -1.895"}, {"species": "[Pd(C₂O₄)(H₂O)₂]", "spin": "singlet", "spins_tried": ["singlet"], "coordination_number": 4, "shape": "square planar", "opposite_each_other": ["H₂O and carboxyl O of C₂O₄", "H₂O and carboxyl O of C₂O₄"], "bonds_to_the_centre": [{"donor": "carboxyl O of C₂O₄", "B3LYP-D4_lengths_Å": [1.991, 1.991], "ωB97M-V_bond_orders": [0.42, 0.42]}, {"donor": "H₂O", "B3LYP-D4_lengths_Å": [2.082, 2.082], "ωB97M-V_bond_orders": [0.26, 0.26]}], "ωB97M-V_charges_e": {"Pd": 1.02, "C₂O₄": -1.38, "H₂O, on average": 0.18}, "most_positive_proton": {"on": "O", "ωB97M-V_charge_e": 0.449, "B3LYP-D4_bond_length_Å": 0.974}, "ωB97M-V_levels_eV": {"highest filled": -10.034, "lowest empty": -0.332}, "ωB97M-V_dipole_D": 20.78, "ωB97M-V_SMD_solvation_energy_kJ_per_mol": -192.0, "CCSD_T1_diagnostic": 0.0225, "B3LYP-D4_zero_point_energy_kJ_per_mol": 202.8, "symmetry_number": 2, "searched": {"relaxations by the learned potential": 660, "constitutions ranked by DFT": 34, "forms that DFT began to relax": 11}, "B3LYP-D4_harmonic_wavenumbers_cm⁻¹": "62i 28i 79 80 139 162 176 209 298 347 356 416 420 474 564 587 595 600 743 751 800 843 904 1267 1397 1588 1592 1704 1729 3711 3713 3782 3783", "B3LYP-D4_atoms_Å": "Pd 0.000 0.000 0.000; O 0.034 1.662 -1.097; C 0.521 1.487 -2.288; O 0.631 2.373 -3.123; C 0.975 0.029 -2.601; O 0.802 -0.815 -1.630; O 1.452 -0.261 -3.689; O -0.894 0.921 1.639; O 0.048 -1.765 1.103; H -1.000 1.881 1.514; H -0.377 0.818 2.458; H 0.423 -2.512 0.604; H -0.836 -2.058 1.389", "its_clusters_with_outer_waters": [{"hydrogen_bonds_given_to_the_outer_waters": 4, "hydrogen_bonds_taken_from_them": 5, "ωB97M-V_charge_on_them_e": 0.2, "B3LYP-D4_bonds_to_the_centre_Å": {"carboxyl O of C₂O₄": [1.984, 2.029], "H₂O": [2.054, 2.063]}, "ωB97M-V_chemical_potential_less_that_with_no_outer_waters_kJ_per_mol": -11.8}], "the_first_cluster's_B3LYP-D4_atoms_Å": "Pd 0.000 0.000 0.000; O 0.207 1.842 -0.826; C 0.136 1.833 -2.128; O 0.264 2.821 -2.833; C -0.153 0.434 -2.745; O -0.325 -0.514 -1.889; O -0.212 0.270 -3.961; O 0.310 0.572 1.957; O -0.327 -1.926 0.633; H 0.952 1.344 2.101; H 0.636 -0.207 2.493; H -0.182 -2.567 -0.136; H -1.329 -1.959 0.794; O -2.863 -4.205 -0.693; H -2.982 -3.462 -0.057; H -3.027 -5.010 -0.178; O 1.887 2.604 2.355; H 1.776 2.939 3.258; H 1.508 3.307 1.759; O 1.015 -1.745 3.055; H 0.560 -2.129 2.275; H 0.488 -2.020 3.821; O -2.924 -1.914 0.865; H -3.197 -1.159 0.283; H -3.199 -1.655 1.780; O -2.486 2.500 0.322; H -2.409 2.133 1.236; H -1.600 2.374 -0.064; O -3.604 0.169 -0.774; H -3.264 1.023 -0.417; H -4.563 0.289 -0.843; O -2.167 1.367 2.823; H -2.089 2.007 3.547; H -1.244 1.081 2.620; O 0.821 4.239 0.505; H 0.603 3.461 -0.051; H -0.056 4.618 0.744; O -1.785 5.129 1.008; H -2.168 4.249 0.784; H -2.000 5.263 1.943; O -0.261 -2.709 -3.995; H 0.452 -3.022 -4.572; H -0.229 -1.733 -4.061; O -0.217 -3.682 -1.330; H -0.199 -3.303 -2.238; H -1.151 -3.969 -1.188; O -3.576 -0.945 3.332; H -3.165 -1.413 4.075; H -3.070 -0.101 3.246"}], "run_times": ["a search by a learned potential (OrbMol-v2, with a cheap continuum), with single points and forces by B3LYP-D4 in C-PCM water in PySCF, 3 runs (16 to 20 atoms): 161 to 256 s each on 16 vCPUs (AMD EPYC, Intel Xeon).", "relaxation of the likeliest forms by B3LYP-D4 in C-PCM water, in PySCF, 3 runs (16 to 20 atoms): 321 to 660 s each on 8 vCPUs (AMD EPYC, Intel Xeon).", "a search by a learned potential (OrbMol-v2, with a cheap continuum), with single points by B3LYP-D4 in C-PCM water in PySCF (3 atoms): 18 s on 8 vCPUs (AMD EPYC).", "relaxation of the likeliest forms by B3LYP-D4 in C-PCM water, in PySCF (3 atoms): 17 s on 4 vCPUs (AMD EPYC).", "vibrations by B3LYP-D4 in C-PCM water, in PySCF (3 atoms): 5 s on 4 vCPUs (AMD EPYC).", "def2-TZVPD single points in PySCF, in four functionals in SMD water, and in ωB97M-V also in C-PCM and a vacuum, 8 runs (3 to 17 atoms): 11 to 898 s each on 4 vCPUs (AMD EPYC, Intel Xeon).", "vibrations by B3LYP-D4 in C-PCM water, in PySCF, 3 runs (13 to 17 atoms): 191 to 317 s each on 16 vCPUs (AMD EPYC).", "a search of outer waters by a learned potential (OrbMol-v2, with a cheap continuum), 2 runs (49 to 53 atoms): 455 to 1,037 s each on 32 vCPUs (AMD EPYC, Intel Xeon).", "relaxation with outer waters by B3LYP-D4 in C-PCM water, in PySCF, 2 runs (49 to 53 atoms): 987 to 1,478 s each on 16 vCPUs (AMD EPYC, Intel Xeon).", "vibrations with outer waters by B3LYP-D4 in C-PCM water, in PySCF, 4 runs (49 to 53 atoms): 1,549 to 3,657 s each on 32 vCPUs (AMD EPYC, Intel Xeon).", "def2-TZVPD single points in PySCF, in three functionals in SMD water (53 atoms): 1,100 s on 32 vCPUs (AMD EPYC).", "a search by a learned potential (OrbMol-v2, with a cheap continuum), with single points by B3LYP-D4 in C-PCM water in PySCF (19 atoms): 140 s on 16 vCPUs (Intel Xeon).", "def2-TZVPD single points in PySCF, in three functionals in SMD water (49 atoms): 1,421 s on 16 vCPUs (AMD EPYC)."]}